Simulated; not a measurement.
{"material": "amorphous Y₀.₇La₀.₃O₁.₅ on GaN", "family": "amorphous insulators on GaN and silicon carbide", "design": {"channel": "GaN", "host": "Y", "guest": "La", "share": 0.3, "nitrogen": 0}, "what": "one cell of amorphous Y₀.₇La₀.₃O₁.₅", "formula": "La12Y28O60", "method": "Quenched from the melt with the learned potential PET-MAD, which also gave the vibrations, and relaxed with its cell in r²SCAN (our DFT code). The gap with vibrations is from one snapshot, so its difference from the gap at rest is noisy. A gap is at Γ. It passes over one filled level for every 20 anions, and up to as many empty ones that are spread over fewer than ten atoms. The optical permittivity is from r²SCAN in VASP.", "check_against_measurements": {"summary": "Barriers for holes were compared with 18 photoemission values from three groups, mostly of simple oxides on GaN. A change of insulator within one group's values was 0.63 eV off, against 1.03 eV for predicting no change, but among the metal oxides alone it was hardly better than predicting no change. Barriers for electrons failed the same check (1.6 eV off, no better than no change), and oxynitrides, the interface's own dipole and the other properties are unchecked.", "properties": {"barrier for holes": {"bar": "missed, with an error in a change of 0.63 eV, where 0.5 was allowed and predicting no change gives 1.03", "least_change_taken_as_resolved": "0.65 eV"}}, "failed": {"barrier for electrons": "an error in a change of 1.63 eV, against a bar of 0.50 and 1.60 for predicting no change"}}, "known_limit": "Against 12 measured cases on GaN and SiC, ten of this method's conduction edges were within about 0.8 eV, as often high as low. MgO's was about 3 eV too low, and that of an oxide of Al and Ti 1.5 eV too high. So a change in the barrier for electrons between insulators was no better than predicting none.", "caveats": ["By our own rule, a cell is partly crystallised if its cations' strongest Bragg peak is over half a perfect crystal's. Glassy ones have 0.15 to 0.4 of it, and some lie between.", "The hybrid's gaps of these glasses can miss those of real films by about 2 eV either way. Silica's is 9.9 eV against a measured 8.9 (Afanas'ev and Stesmans, 2000), and MgO's barriers on GaN are 2.3 eV for holes and 0.1 for electrons, against a measured 1.2 and 2.8 (Supardan and colleagues, 2019)."], "quench_ps": 13.8, "partly_crystallised": false, "density_g_cm3": 5.138, "optical_permittivity_zz": 3.723, "gap_ev": {"r2scan": 3.925, "hse06": 4.92, "dielectric_dependent_pbe0": 5.819, "dielectric_dependent_pbe0_with_vibrations": 5.619}, "cations": {"La": {"anions_around": 6.083, "median_bond_angstrom": 2.451}, "Y": {"anions_around": 5.964, "median_bond_angstrom": 2.273}}, "largest_force_left_ev_angstrom": 0.028, "structure_from_learned_potential": {"lattice_angstrom": [[11.802, 0.0, 0.0], [0.0, 11.802, 0.0], [0.0, 0.0, 11.802]], "sites_fractional": [["La", 0.6204, 0.4702, 0.1643], ["O", 0.2234, 0.6045, 0.896], ["O", 0.183, 0.078, 0.0199], ["Y", 0.5263, 0.7043, 0.7238], ["La", 0.8107, 0.2591, 0.6534], ["Y", 0.6881, 0.7191, 0.4848], ["Y", 0.7123, 0.7408, 0.0008], ["Y", 0.0492, 0.4278, 0.774], ["O", 0.9775, 0.0093, 0.5093], ["O", 0.2009, 0.1296, 0.7872], ["O", 0.2383, 0.3742, 0.8002], ["Y", 0.8487, 0.6263, 0.7928], ["O", 0.7466, 0.0673, 0.6334], ["Y", 0.5504, 0.4024, 0.5325], ["O", 0.0779, 0.0473, 0.2849], ["Y", 0.599, 0.4389, 0.853], ["Y", 0.3274, 0.4374, 0.9568], ["O", 0.4326, 0.5233, 0.0924], ["La", 0.369, 0.2229, 0.7488], ["Y", 0.3733, 0.4125, 0.246], ["O", 0.0111, 0.28, 0.0416], ["O", 0.762, 0.8917, 0.4552], ["Y", 0.5394, 0.9471, 0.9398], ["O", 0.949, 0.0289, 0.9984], ["Y", 0.2671, 0.9741, 0.8817], ["La", 0.2053, 0.9325, 0.1622], ["O", 0.0085, 0.7786, 0.4497], ["O", 0.5809, 0.228, 0.4713], ["Y", 0.9501, 0.887, 0.8859], ["La", 0.693, 0.2137, 0.3146], ["La", 0.3791, 0.7129, 0.0114], ["O", 0.5505, 0.8441, 0.5881], ["Y", 0.4187, 0.1512, 0.3677], ["O", 0.8199, 0.6073, 0.3991], ["La", 0.1501, 0.2145, 0.18], ["La", 0.7902, 0.0374, 0.0918], ["O", 0.2857, 0.5333, 0.36], ["Y", 0.1674, 0.7356, 0.754], ["O", 0.9699, 0.0135, 0.7533], ["O", 0.3774, 0.3835, 0.5929], ["Y", 0.4313, 0.1705, 0.0721], ["O", 0.3072, 0.7835, 0.3918], ["O", 0.9597, 0.2677, 0.7798], ["O", 0.7384, 0.611, 0.1271], ["O", 0.2283, 0.7176, 0.1401], ["Y", 0.4311, 0.6372, 0.4206], ["Y", 0.9087, 0.4384, 0.3452], ["O", 0.3347, 0.086, 0.2136], ["O", 0.5195, 0.4748, 0.3537], ["O", 0.4466, 0.5498, 0.8243], ["O", 0.6441, 0.3602, 0.6939], ["O", 0.096, 0.2214, 0.5476], ["Y", 0.9633, 0.6343, 0.5565], ["O", 0.8929, 0.7263, 0.9583], ["O", 0.354, 0.9101, 0.0361], ["Y", 0.8592, 0.689, 0.2345], ["La", 0.1803, 0.3842, 0.4712], ["O", 0.2893, 0.2835, 0.3471], ["O", 0.3461, 0.6924, 0.6372], ["O", 0.7325, 0.9152, 0.9287], ["O", 0.9859, 0.7565, 0.7311], ["O", 0.4241, 0.0843, 0.8835], ["O", 0.4373, 0.8235, 0.8363], ["O", 0.8418, 0.0872, 0.2867], ["O", 0.0494, 0.3169, 0.3215], ["O", 0.7923, 0.7254, 0.6366], ["Y", 0.3131, 0.52, 0.6989], ["O", 0.8386, 0.2911, 0.4541], ["La", 0.3509, 0.8797, 0.5557], ["La", 0.149, 0.6825, 0.3311], ["O", 0.0489, 0.5296, 0.4313], ["Y", 0.98, 0.1687, 0.4074], ["O", 0.4587, 0.3182, 0.905], ["Y", 0.1043, 0.0604, 0.6423], ["O", 0.7691, 0.8574, 0.1873], ["O", 0.712, 0.4022, 0.9903], ["O", 0.2968, 0.3189, 0.0948], ["Y", 0.937, 0.9204, 0.3417], ["O", 0.0139, 0.798, 0.2106], ["O", 0.412, 0.0656, 0.5388], ["Y", 0.0436, 0.1572, 0.9065], ["O", 0.1329, 0.5648, 0.6598], ["O", 0.9006, 0.4916, 0.675], ["O", 0.5559, 0.5944, 0.5629], ["O", 0.2131, 0.9092, 0.6932], ["Y", 0.8872, 0.4154, 0.0544], ["O", 0.1307, 0.8336, 0.9188], ["O", 0.5112, 0.2711, 0.2155], ["La", 0.0719, 0.6575, 0.0297], ["O", 0.9685, 0.5436, 0.1795], ["O", 0.5872, 0.0544, 0.0871], ["Y", 0.8602, 0.9149, 0.6168], ["O", 0.9681, 0.5138, 0.9125], ["O", 0.5706, 0.0326, 0.3424], ["O", 0.5521, 0.8002, 0.0676], ["Y", 0.6092, 0.0148, 0.5252], ["O", 0.6685, 0.6329, 0.848], ["O", 0.7864, 0.3683, 0.2195], ["Y", 0.5878, 0.8822, 0.235], ["O", 0.5638, 0.7365, 0.3404]]}, "structure_after_r2scan": {"lattice_angstrom": [[11.966, 0.001, -0.302], [0.001, 11.87, 0.008], [-0.302, 0.008, 11.649]], "sites_fractional": [["La", 0.6292, 0.4827, 0.1804], ["O", 0.2258, 0.6026, 0.9049], ["O", 0.1729, 0.072, 0.0203], ["Y", 0.5191, 0.7067, 0.734], ["La", 0.8053, 0.2563, 0.6476], ["Y", 0.6852, 0.7017, 0.4901], ["Y", 0.7165, 0.7476, 0.0078], ["Y", 0.0481, 0.4336, 0.7764], ["O", 0.9792, 0.0006, 0.4896], ["O", 0.1931, 0.1268, 0.7872], ["O", 0.2377, 0.3763, 0.7961], ["Y", 0.8451, 0.6278, 0.7931], ["O", 0.7501, 0.0662, 0.6154], ["Y", 0.547, 0.4022, 0.5366], ["O", 0.0824, 0.0489, 0.2744], ["Y", 0.5984, 0.4402, 0.8556], ["Y", 0.3323, 0.4416, 0.9547], ["O", 0.4423, 0.5234, 0.0967], ["La", 0.359, 0.2216, 0.7502], ["Y", 0.3772, 0.4198, 0.2479], ["O", 0.0098, 0.2821, 0.0352], ["O", 0.7283, 0.8816, 0.4425], ["Y", 0.5264, 0.9463, 0.9586], ["O", 0.9353, 0.0328, 0.9719], ["Y", 0.2626, 0.9753, 0.8865], ["La", 0.2164, 0.9314, 0.1698], ["O", 0.9742, 0.7665, 0.4211], ["O", 0.5837, 0.2333, 0.4711], ["Y", 0.9637, 0.883, 0.8729], ["La", 0.6902, 0.2069, 0.3122], ["La", 0.3836, 0.7124, 0.0274], ["O", 0.5388, 0.8421, 0.5971], ["Y", 0.4199, 0.1568, 0.37], ["O", 0.8098, 0.5906, 0.4035], ["La", 0.1569, 0.2176, 0.1759], ["La", 0.7856, 0.041, 0.0736], ["O", 0.287, 0.534, 0.3663], ["Y", 0.1788, 0.7295, 0.7605], ["O", 0.9658, 0.0021, 0.7324], ["O", 0.3784, 0.377, 0.5948], ["Y", 0.4367, 0.1829, 0.0724], ["O", 0.2964, 0.7892, 0.3949], ["O", 0.9646, 0.2698, 0.7654], ["O", 0.7456, 0.6185, 0.1378], ["O", 0.2347, 0.7057, 0.1474], ["Y", 0.4268, 0.6449, 0.4282], ["Y", 0.9077, 0.4319, 0.3533], ["O", 0.3345, 0.0967, 0.2103], ["O", 0.519, 0.4839, 0.3607], ["O", 0.4447, 0.5484, 0.8255], ["O", 0.6491, 0.3642, 0.6975], ["O", 0.1096, 0.2082, 0.5346], ["Y", 0.9675, 0.6335, 0.5605], ["O", 0.8896, 0.7362, 0.9494], ["O", 0.3554, 0.9099, 0.0461], ["Y", 0.8731, 0.6868, 0.2521], ["La", 0.1821, 0.3781, 0.4677], ["O", 0.2921, 0.2894, 0.3429], ["O", 0.3426, 0.6905, 0.6351], ["O", 0.7058, 0.9188, 0.9334], ["O", 0.9994, 0.7396, 0.7337], ["O", 0.4151, 0.0853, 0.8906], ["O", 0.4246, 0.8199, 0.8454], ["O", 0.8405, 0.0846, 0.2757], ["O", 0.0481, 0.315, 0.3163], ["O", 0.8016, 0.7342, 0.6342], ["Y", 0.3139, 0.516, 0.6924], ["O", 0.8457, 0.2825, 0.453], ["La", 0.3463, 0.8836, 0.5633], ["La", 0.1481, 0.675, 0.3302], ["O", 0.0496, 0.527, 0.4349], ["Y", 0.9821, 0.1653, 0.3962], ["O", 0.4604, 0.3184, 0.9075], ["Y", 0.1019, 0.0544, 0.6359], ["O", 0.7907, 0.8566, 0.1879], ["O", 0.7143, 0.4133, 0.9945], ["O", 0.2979, 0.3258, 0.0918], ["Y", 0.9481, 0.9246, 0.3098], ["O", 0.0286, 0.7965, 0.197], ["O", 0.4127, 0.0681, 0.5423], ["Y", 0.0403, 0.1591, 0.902], ["O", 0.136, 0.5622, 0.6609], ["O", 0.9022, 0.4984, 0.6716], ["O", 0.5526, 0.5943, 0.5739], ["O", 0.2098, 0.9069, 0.6953], ["Y", 0.8886, 0.418, 0.0595], ["O", 0.1356, 0.8319, 0.9219], ["O", 0.5117, 0.2798, 0.2222], ["La", 0.0717, 0.6604, 0.0313], ["O", 0.9736, 0.546, 0.1857], ["O", 0.5921, 0.0736, 0.09], ["Y", 0.8564, 0.9165, 0.59], ["O", 0.9649, 0.5159, 0.9155], ["O", 0.5632, 0.034, 0.345], ["O", 0.56, 0.8029, 0.0854], ["Y", 0.5992, 0.0082, 0.5293], ["O", 0.6679, 0.6374, 0.8494], ["O", 0.7865, 0.3656, 0.2216], ["Y", 0.619, 0.8797, 0.2612], ["O", 0.558, 0.7332, 0.3453]]}, "run_times": ["r²SCAN and HSE06 on the channel's crystal in our DFT code (4 atoms): 11 s on 16 vCPUs (Intel Xeon).", "melt, quench and vibrations of the glass with PET-MAD, 6 runs (100 atoms): 832 to 2,597 s each on 4 vCPUs (AMD EPYC, Intel Xeon).", "r²SCAN relaxation of the glass in our DFT code, 6 runs (100 atoms): 227 to 1,230 s each on 16 vCPUs (AMD EPYC, Intel Xeon).", "levels of the glass in our DFT code, once with HSE06 and twice with dielectric-dependent PBE0, 6 runs (100 atoms): 257 to 432 s each on 16 vCPUs (AMD EPYC, Intel Xeon).", "melt and quench of the insulator on the channel with PET-MAD, 10 runs (277 atoms): 677 to 1,670 s each on 16 vCPUs (AMD EPYC, Intel Xeon).", "r²SCAN relaxation of the stack in our DFT code, 10 runs (367 atoms): 341 to 1,315 s each on 16 vCPUs (Intel Xeon)."]}